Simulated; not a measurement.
{"formula": "MnWO4", "space_group": "C2/c", "property": "relaxed structure and formation energy", "method": {"name": "r²SCAN+U+rVV10 (U = 1.7 eV on Mn and 3 eV on W)", "program": "dft", "known_error": "On oxides and halides with a U in our tests, it missed measured formation enthalpies by 0.03 eV per atom and volumes by 2% on average. Its competing phases and elements may have used any of our builds. Put on one zero, their energies agreed within 0.13 meV per atom in nine of ten, but about one magnetic run in fifty ended in another state."}, "notes": ["A learned potential took the relaxation's first steps, and DFT finished it. No distortion of lower symmetry was looked for, except any that an order of spins or orbitals brings, so the crystal may be unstable against one.", "The values with spin–orbit coupling rest on a further run, with no atom moved and the spins started along c. All the others leave it out.", "The hull is built from a list of measured and predicted phases of these elements, in the same method. Most of those were relaxed by a learned potential and then loosely by DFT, which in a few left the potential's cell as it was.", "The energies of the metals with a U, and of O₂, F₂ and Cl₂, each have a shift that is fitted to measured formation enthalpies.", "A label such as O1 counts that element's sites, in the structure's order.", "The formation energy is relative to Mn's fitted energy, W's fitted energy and O₂'s fitted energy.", "Its gap is called direct or indirect in the zone of the magnetic cell, which is twice as large as the crystal's primitive cell and folds its bands.", "The formation energy isn't corrected for spin–orbit coupling.", "In our tests on oxides of divalent Mn or Ni, the gap in r²SCAN with a U was mostly too narrow, by up to 1.8 eV.", "r²SCAN+U+rVV10 can choose the wrong magnetic order, or give one to a crystal that really has none."], "caution": "Some of these results are doubtful; see the notes after them.", "structure": {"cell": {"a": 6.727, "b": 11.231, "c": 4.796, "beta": 130.86}, "sites": [["Mn", "4e", 0, 0.1372, 0.25], ["W", "4e", 0, 0.6001, 0.25], ["O", "8f", 0.1786, 0.3015, 0.6926], ["O", "8f", 0.232, 0.4581, 0.2339]], "relaxed_in": "r²SCAN+U+rVV10 (U = 1.7 eV on Mn and 3 eV on W)", "before_relaxation": {"source": "a calculated one from the Alexandria database", "space_group": "C2/c", "cell": {"a": 6.66, "b": 13.024, "c": 4.957, "beta": 130.04}, "sites": [["Mn", "4e", 0, 0.11, 0.25], ["W", "4e", 0, 0.5851, 0.25], ["O", "8f", 0.2201, 0.3286, 0.7652], ["O", "8f", 0.2197, 0.4579, 0.2414]]}}, "values": {"formation_energy_eV_per_atom": -2.192, "energy_above_hull_meV_per_atom": 69, "band_gap_eV": 2.55, "gap_is_direct": false, "least_direct_gap_eV": 2.69, "density_g_per_cm3": 7.34, "volume_Å3_per_atom": 11.42, "magnetic_order": "antiferromagnetic", "kind_of_order_is_decided_in_this_method": true, "net_moment_μB_per_formula_unit": 0.0, "band_gap_with_spin_orbit_eV": 2.53, "dimensions_of_bonding": 3, "is_polar": false, "nearest_neighbours_Å": {"W–O": 1.78, "Mn–O": 2.11}, "neighbours": {"Mn": "8 O (4 at 2.11 to 2.16 and 4 at 2.45 to 2.67 Å)", "W": "6 O (2 at 1.78, 2 at 1.87 and 2 at 2.27 Å) [WO₆ octahedron, uneven bonds, angles 75 to 108°; 2 more O at 3.06 Å]", "O1": "1 W at 1.78 Å and 2 Mn at 2.11 and 2.45 Å", "O2": "2 W at 1.87 and 2.27 Å and 2 Mn at 2.16 and 2.67 Å"}, "shortest_distances_of_other_pairs_Å": {"W–W": 3.29, "Mn–W": 3.39, "Mn–Mn": 3.6}, "lowest_mixture_of_other_formulas": [{"formula": "Mn3WO6", "space_group": "R-3", "share_of_atoms": 0.556, "formation_energy_eV_per_atom": -2.125, "structure_is_from": "the Materials Project"}, {"formula": "WO3", "space_group": "P2_1/c", "share_of_atoms": 0.444, "formation_energy_eV_per_atom": -2.194, "structure_is_from": "the Materials Project"}], "energy_above_that_mixture_meV_per_atom": -36}, "measured": ["Measured on MnWO4 (huebnerite, P2/c): density 7.23 g/cm³ (298 K).", "Measured on MnWO4 (huebnerite, P2/c): density 7 g/cm³.", "Measured on MnWO4 (huebnerite, P2/c): density 7.12 g/cm³ (natural mineral).", "Measured on MnWO4 (P2/c): formation enthalpy -1305 kJ/mol (powder, 298.15 K).", "Measured on MnWO4 (monoclinic, P2/c): formation enthalpy -1305 kJ/mol (298 K).", "Measured on MnWO4 (P2/c): formation enthalpy -315.52 kcal/mol (298 K, derived using literature thermochemical data, hydrogen reduction equilibrium).", "Measured on MnWO4 (P2/c): volume 11.50 Å³/atom (diffraction).", "Measured on MnWO4 (P2/c): volume 11.58 Å³/atom (diffraction)."], "notes_on_the_results": {"notes": ["The crystal's relaxation moved far from the starting structure.", "Through its 8 O, Mn shares edges with 4 Mn and 4 W, and corners with 4 W. Through its 6 O, W shares edges with 4 Mn and 2 W, and corners with 4 Mn.", "The crystal's strongest bonds, judged by their lengths, formed layers before its relaxation, and now form a three-dimensional network. A bond that joins them, Mn–O, has shortened from 3.46 to 2.45 Å.", "The crystal lies 69 meV per atom above another structure of this formula, a measured one (COD 9013908) in space group P2/c. That structure has a formation energy of −2.261 eV per atom and 11.5 Å³ per atom, and is listed with 12 atoms in its primitive cell. On its own mesh of k-points, that structure's gap is 2.4 eV in r²SCAN+U+rVV10 (a full calculation may find another magnetic order, and a gap that differs by about 1 eV).", "Occupations of the d shells' natural orbitals, out of 1 for each spin, with U = 1.7 eV on Mn and 3 eV on W: Mn, majority 1.00, 0.99 × 3, 0.98 and minority 0.08, 0.06, 0.04 × 2, 0.02; W, 0.39 × 2, 0.36, 0.35, 0.33 in both spins."]}, "run_times": {"relaxation_and_ground_state": ["The learned potential PET-OMat, first guess at the structure, which DFT may not use (12 atoms): 8 s on 4 vCPUs (Intel Xeon).", "r²SCAN+U+rVV10 single point, 10 runs (spin-polarised): from 7 s (12 atoms, 45 k-points, light settings) to 17 s (12 atoms, 63 k-points) on 4 vCPUs (Intel Xeon), summing to 1.8 min.", "r²SCAN+U+rVV10 single point, 15 runs (spin-polarised): from 4 s (24 atoms, 24 k-points, light settings) to 19 s (24 atoms, 144 k-points) on 16 vCPUs, summing to 2.2 min.", "r²SCAN+U+rVV10 relaxation, 4 runs (spin-polarised): from 8 s (12 atoms, 75 k-points, 2 steps) to 28 s (24 atoms, 36 k-points, 12 steps) on 16 vCPUs, summing to 63 s.", "r²SCAN+U+rVV10 single point with band energies, 3 runs (24 atoms, spin-polarised): from 9 s (24 k-points, bands at 14 k-points) to 50 s (144 k-points, bands at 129 k-points) on 16 vCPUs (Intel Xeon), summing to 81 s.", "r²SCAN+U+rVV10+SOC single point with band energies (24 atoms, 24 k-points, bands at 14 k-points): 23 s on 16 vCPUs (Intel Xeon).", "Together these used 88 vCPU-minutes."]}}